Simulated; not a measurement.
{"formula": "Ba2B5O9Cl", "space_group": "Pnn2", "property": "Bader charges", "method": {"name": "r²SCAN, with Bader's analysis of the density", "program": "our DFT code", "known_error": "In our tests on over 100 crystals, our DFT code's and VASP's mean charges of an element differed by 0.01 e in the median, and by about 0.3 e at most, in perchlorates, where our DFT code's match a calculation with all the electrons."}, "notes": ["A Bader charge is not an oxidation state: in a salt it's usually smaller, and in an alloy it also counts how the atoms share the space.", "Our own script averages the atoms' charges, and gives any maximum of the density on a bond between two like atoms of a non-metal or metalloid to those atoms.", "The remaining notes are on the crystal's structure and ground state.", "The gap in r²SCAN is typically 20 to 30% too narrow, by our tests."], "values": {"mean_charges_e": {"Ba": 1.66, "B": 2.43, "O": -1.63, "Cl": -0.8}, "mean_basin_volumes_Å3": {"Ba": 24.2, "B": 1.4, "O": 14.6, "Cl": 33.2}}, "structure": {"cell": {"a": 11.67, "b": 11.603, "c": 6.686}, "sites": [["Ba", "4c", 0.0198, 0.2307, 0], ["Ba", "4c", 0.2445, 0.5436, 0.1541], ["B", "4c", 0.0436, 0.7264, 0.4682], ["B", "4c", 0.1807, 0.2986, 0.5033], ["B", "4c", 0.2134, 0.7149, 0.6836], ["B", "4c", 0.2289, 0.8136, 0.349], ["B", "4c", 0.249, 0.9894, 0.1342], ["O", "4c", 0.0685, 0.2732, 0.4126], ["O", "4c", 0.0859, 0.7074, 0.6547], ["O", "4c", 0.1205, 0.7488, 0.314], ["O", "4c", 0.1826, 0.2667, 0.7165], ["O", "4c", 0.2029, 0.4245, 0.4849], ["O", "4c", 0.2092, 0.9378, 0.3045], ["O", "4c", 0.2308, 0.7314, 0.8964], ["O", "4c", 0.2327, 0.1052, 0.1015], ["O", "4c", 0.2389, 0.3074, 0.06], ["Cl", "2a", 0, 0, 0.77], ["Cl", "2b", 0, 0.5, 0.0053]], "relaxed_in": "r²SCAN", "starting_structure": "a measured one from the Crystallography Open Database"}, "ground_state": {"method": "r²SCAN", "program": "our DFT code", "energy_above_hull_meV_per_atom": 0, "magnetic_order": "none"}, "notes_on_the_results": {"notes": ["The basins leave out 3% of the cell, where the density is under 0.001 electrons per bohr³."]}, "run_times": {"this_property": ["Our DFT code, r²SCAN single point with Bader charges (68 atoms, 54 k-points): 76 s on 16 vCPUs (AMD EPYC)."]}}